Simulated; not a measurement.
{"formula": "LiCl", "space_group": "Fm-3m", "property": "the elastic constants, and the bulk, shear and Young's moduli", "method": {"name": "small strains, starting from the crystal as relaxed in SCAN", "program": "VASP 6.6.1", "run_in": "SCAN", "as_run": ["VASP left the PAW compensation charge out of the functional (LNOAUGXC), except in each run's rough start in PBEsol.", "VASP strained the relaxed crystal, in SCAN."], "in_general": "The cell is strained slightly along each independent direction, its atoms are relaxed, and the elastic constants are read from the stresses, in the ground state's own method and magnetic order. The moduli are Hill's means for a dense polycrystal at 0 K. They say how a perfect crystal gives at first, and nothing of when it yields or breaks. Our DFT code, VASP or ABINIT gives the forces and stresses, and our own scripts fit the constants to them. Outside our DFT code they also relax the atoms, and they correct VASP's stress for its cutoff."}, "notes": ["VASP strained the relaxed crystal, in SCAN."], "values": {"bulk_modulus_in_GPa": 36, "shear_modulus_in_GPa": 24, "Young's_modulus_in_GPa": 59}, "structure": {"cell": {"a": 5.104}, "sites": [["Li", "4a", 0, 0, 0], ["Cl", "4b", 0.5, 0.5, 0.5]], "relaxed_in": "SCAN", "starting_structure": "a measured one from the Crystallography Open Database"}, "notes_on_the_results": {"notes": ["Elastic constants in GPa (atoms relaxed under strains of about 1%): C₁₁ = 62.1, C₁₂ = 22.3, C₄₄ = 27.7.", "A polycrystal, by Hill's mean: bulk modulus 35.6 GPa, shear modulus 24.3 GPa, Young's modulus 59.3 GPa, Poisson's ratio 0.22.", "VASP left the PAW compensation charge out of the functional (LNOAUGXC), except in each run's rough start in PBEsol. The crystal was first relaxed again with that setting, which made its volume 0.4% smaller. This calculation doesn't test the error that LNOAUGXC itself brings.", "Each strained cell's stress is from a further run on its relaxed atoms, which was restarted until that stress changed by under 0.004 GPa."]}, "run_times": {"this_calculation": ["VASP, SCAN single point for the elastic constants, 4 runs (2 atoms): from 55 s (5×5×5 k-mesh, light settings) to 3.0 min (8×8×8 k-mesh, restarted until its stress was steady) on 4 vCPUs (AMD EPYC), summing to 7.6 min.", "The learned potential PET-OMat, finite-difference Hessian to precondition DFT's relaxation for the elastic constants, 3 runs (2 atoms): 3 to 14 s each on 4 vCPUs (AMD EPYC), summing to 21 s.", "VASP, SCAN relaxation for the elastic constants (2 atoms, 5×5×5 k-mesh, 3 steps): 2.7 min on 4 vCPUs (AMD EPYC).", "VASP, SCAN relaxation in a fixed cell for the elastic constants, 2 runs (2 atoms, 8×8×8 k-mesh, 1 step): 92 s to 1.7 min each on 4 vCPUs (AMD EPYC).", "Together these used 55 vCPU-minutes."]}}